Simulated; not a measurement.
{"formula": "TlSmSiSe4", "space_group": "P2_1/m", "property": "refractive index and optical absorption", "method": {"name": "r²SCAN+rVV10 by independent particles, moved to HSE06's gap, without excitons, local fields, phonons or spin–orbit coupling", "program": "our DFT code", "known_error": "We have no test with 4f electrons held in the core, and in our tests on 54 other crystals with direct gaps over 1.2 eV, it missed the refractive index measured below the gap by 3% on average."}, "notes": ["If p, d or f levels of Tl form a band edge, spin–orbit coupling mixes them, which can brighten a weak or forbidden transition, though not one that parity forbids, and can shrink the spread between polarisations. The 4f electrons of Sm are held in the core, so every transition from or to them is missing, and the real crystal can absorb light below these onsets.", "The onsets share the error of HSE06's gap. In our tests on six semiconductors with 4f electrons in the core, HSE06's gap was narrower than the measured one, mostly an edge of absorption, by 0.35 eV on average and by up to 0.6.", "Coordinates of k are in the reciprocal axes of the conventional cell.", "The remaining notes are on the crystal's structure and ground state.", "Sm is calculated as trivalent, with its 4f electrons held in the core, so their moment and levels are left out. Its PAW file is pslibrary's, regenerated with an added f projector that was set by agreement with VASP.", "Sm's empty 4f level may really lie below the conduction band, and narrow the gap.", "The gap in r²SCAN+rVV10 is usually too narrow, unless a real 4f level lies inside it.", "The ground state's values with spin–orbit coupling are our DFT code's without it, plus the changes that VASP finds in r²SCAN, since our DFT code can't add it with our PAW files that hold 4f electrons in the core."], "caution": "Some of these results are doubtful; see the notes after them.", "structure": {"cell": {"a": 6.679, "b": 6.834, "c": 8.819, "beta": 108.11}, "sites": [["Tl", "2e", 0.2514, 0.25, 0.0641], ["Sm", "2e", 0.2342, 0.25, 0.5554], ["Si", "2e", 0.7839, 0.25, 0.6843], ["Se", "2e", 0.5908, 0.25, 0.8517], ["Se", "2e", 0.5868, 0.25, 0.423], ["Se", "4f", 0.0098, 0.5073, 0.725]], "relaxed_in": "r²SCAN+rVV10", "starting_structure": "a calculated one from the Alexandria database"}, "values": {"refractive_index_at_long_wavelengths": 2.61, "electronic_permittivity": 6.8, "refractive_index_at_589_nm": 2.8, "refractive_index_at_589_nm_by_polarisation": {"at 36° from a": 2.76, "along b": 2.79, "at 18° from c": 2.85}, "birefringence_at_long_wavelengths": 0.078, "birefringence_at_589_nm": 0.09, "abbe_number": null, "onset_of_direct_absorption_at_1_per_μm_eV": 3.03, "onset_above_band_gap_eV": 0.52, "onset_of_direct_absorption_at_10_per_μm_eV": 3.59, "direct_absorption_at_589_nm_per_μm": 0, "efficiency_of_an_ideal_solar_cell_0.5_μm_thick_by_direct_absorption_percent": 4.7}, "ground_state": {"method": "r²SCAN+rVV10", "program": "our DFT code", "energy_above_hull_meV_per_atom": 0, "magnetic_order_without_4f_moments": "none"}, "notes_on_the_results": {"notes": ["Every transition is moved up by 0.44 eV, which makes the least direct gap 2.57 eV, as in HSE06. The band gap in HSE06 is 2.51 eV, and without phonons nothing is absorbed between the two.", "The transition across r²SCAN+rVV10's least direct gap, at a point near k = (0.08, 0, −0.07), is weak: its Kane energy 2|p|²/m is 0.08 eV, as a mean over polarisations. The first transition at that point whose mean Kane energy is 1 eV or more lies 1.06 eV higher.", "Direct absorption that is under 1 per μm, but can still matter in a thick piece, begins at the least direct gap of 2.57 eV.", "Some polarisation reaches 1 per μm at 2.93 eV, and at 3.23 eV all of them do, a spread of 0.30 eV. The first polarisation lies along b and the last at 6° from c, 90° apart.", "Up to 10 eV, the mean ε₂, smoothed by 0.1 eV, has a peak of 14 at 4.9 eV.", "The mean index rises by 0.1695 from 656 to 486 nm, for an Abbe number of 10.6, which doesn't count, since the crystal absorbs at or near those wavelengths.", "Sunlight (AM1.5G) offers 6.1 mA/cm² above the band gap of 2.51 eV, of which a film 500 nm thick on a mirror, with no reflection at its front, absorbs 2.3 by direct transitions. With only the radiative loss of a perfect absorber with that gap, a film's efficiency would be 4.7%.", "Spin–orbit coupling, which is left out, narrows the least direct gap by an estimated 0.12 eV, and may move the onsets by as much."]}, "run_times": {"this_property": ["Our DFT code, HSE06 single point with band energies (14 atoms, 24 k-points, bands at 6 k-points): 4.2 min on 16 vCPUs (Intel Xeon).", "Our DFT code, r²SCAN+rVV10 single point with independent-particle optics (14 atoms, 48 k-points, 24-point k-mesh for the optics, 171 bands, k·p interpolation between the k-points): 2.6 min on 4 vCPUs (Intel Xeon).", "Our DFT code, r²SCAN+rVV10 single point with independent-particle optics (14 atoms, 48 k-points, 1 k-point for the optics, 36 empty bands): 65 s on 4 vCPUs (Intel Xeon).", "Together these used 82 vCPU-minutes."]}}